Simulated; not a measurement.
{"formula": "AuGa4Se7", "space_group": "Pmn2_1", "property": "plasma frequency and Fermi velocity", "method": {"name": "r²SCAN+rVV10", "program": "The DFT code and BoltzTraP2 26.3.1", "known_error": "In our tests on 28 metals, its plasma frequencies missed the measured ones by 13% in the median and were mostly too high, most of all in the magnets Fe and FeSn, at 1.7 and 2.6 times the measured."}, "notes": ["BoltzTraP2 interpolated the bands from 162 irreducible k-points. The sums over the Fermi surface are at 300 K, without spin–orbit coupling. The plasma frequency is Drude's, unscreened. All electrons are taken to have one mean free path λ, which isn't calculated. Correlations that make electrons heavier are left out."], "caution": "Some of these results are doubtful; see the notes after them.", "values": {"plasma_frequency_eV": 2.03, "rms_fermi_velocity_1e5_m_per_s": 3.47, "resistivity_times_mean_free_path_1e-16_ohm_m2": 43.6, "lowest_plasma_frequency_eV": 0.37, "highest_plasma_frequency_eV": 3.47, "resistivity_times_mean_free_path_along_best_axis_1e-16_ohm_m2": 15.1, "resistivity_times_mean_free_path_along_worst_axis_1e-16_ohm_m2": null}, "structure": {"cell": {"a": 14.745, "b": 6.881, "c": 6.462}, "sites": [["Au", "2a", 0, 0.1532, 0], ["Ga", "4b", 0.1293, 0.6719, 0.1209], ["Ga", "4b", 0.2421, 0.8303, 0.6005], ["Se", "2a", 0, 0.8004, 0.9383], ["Se", "4b", 0.1115, 0.6592, 0.4833], ["Se", "4b", 0.1378, 0.3574, 0.9482], ["Se", "4b", 0.2361, 0.1649, 0.4781]], "relaxed_in": "r²SCAN+rVV10", "starting_structure": "a calculated one from the Alexandria database"}, "ground_state": {"method": "r²SCAN+rVV10", "program": "dft", "energy_above_hull_meV_per_atom": 126, "magnetic_order": "none"}, "notes_on_the_results": {"notes": ["The plasma frequency is 3.47 eV along a, 0.45 along b and 0.37 along c, with a root mean square of 2.03. On their own k-mesh, these sums have 0.36 states per eV and atom at the Fermi level.", "The resistivity times λ is 15.1 × 10⁻¹⁶ Ω m² along a, 683 along b and 1100 along c, with a harmonic mean of 43.6. A product of over 999 isn't given as a value, since it is only rough, and the k-mesh's noise can make it far too low.", "Its free electrons move almost only along one direction. Such a metal often opens a gap by a Peierls distortion, which needs a larger cell or less symmetry than the relaxation allows.", "The remaining notes are on the crystal's structure and ground state.", "The ground state's Fermi level lies about 0.3 eV below a gap of about 1.5 eV, with 2 holes between them for every 24 atoms."]}, "run_times": {"this_property": ["r²SCAN+rVV10 single point with band energies, 5 runs (24 atoms, 72 k-points): from 56 s (bands at 33 k-points) to 6.0 min (bands at 320 k-points) on 16 vCPUs (Intel Xeon), summing to 17 min.", "BoltzTraP2, band interpolation and Boltzmann transport, 3 runs (24 atoms, 5 bands): from 2 s (33 irreducible k-points) to 2 s (162 irreducible k-points) on 4 vCPUs (AMD EPYC), summing to 6 s.", "Together these used 4.4 vCPU-hours."]}}